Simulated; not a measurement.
{"formula": "Li5AlO4", "space_group": "Pbca", "property": "point defect", "of": {"defect": "Mg on Al's site"}, "method": {"name": "HSE06 supercell at one k-point, with the atoms held where r²SCAN left them after a search in PBEsol, and corrected for its size", "program": "VASP 6.6.1, with our DFT code for the band gap and the permittivities, and pydefect 0.10.1 for the correction", "known_error": "Only two deep acceptors' levels were checked, which were 0.06 and 0.13 eV deeper than measured; it binds localised holes less deeply than our study in r²SCAN, by up to 2 eV in the widest gaps."}, "notes": ["Charges from +3 to −1 were calculated, in a supercell of 80 atoms whose images lie 8.9 Å apart. There, at one mean-value k-point, away from Γ, VASP relaxed 18 defect structures with PBEsol, and then, with r²SCAN, the best at each charge that the defect held. A relaxation stops, often at its first step in the second functional, once it is predicted to gain under 4 meV more in the first or 8 meV in the second, and that gain is counted. One that runs out of steps may have up to 50 meV left. The size correction (after Kumagai and Oba) uses a static permittivity of 6.5 to 7.0 by axis.", "This Mg has no valence electron left to give once the defect's charge is −1, so at +1 the further holes are on the host's atoms. Only the nearest neighbours are listed, so longer bonds may be left out.", "The remaining notes are on the crystal's structure and ground state.", "The gap in r²SCAN is typically 20 to 30% too narrow, by our tests."], "caution": "Some of these results are doubtful; see the notes after them.", "values": {"host_band_gap_eV": 6.63, "stable_charges": [1, 0, -1], "further_charges_may_be_stable": true, "transition_levels": [{"charges": "+1/0", "above_valence_band_eV": 0.82, "below_conduction_band_eV": 5.81}, {"charges": "0/-1", "above_valence_band_eV": 1.26, "below_conduction_band_eV": 5.37}]}, "structure": {"cell": {"a": 8.909, "b": 9.066, "c": 9.032}, "sites": [["Li", "8c", 0.0992, 0.1445, 0.1269], ["Li", "8c", 0.1026, 0.6589, 0.8816], ["Li", "8c", 0.1315, 0.621, 0.1466], ["Li", "8c", 0.1384, 0.1018, 0.3856], ["Li", "8c", 0.1669, 0.6196, 0.6058], ["Al", "8c", 0.1162, 0.123, 0.8559], ["O", "8c", 0.0005, 0.2425, 0.9632], ["O", "8c", 0.0061, 0.5104, 0.7474], ["O", "8c", 0.2321, 0.243, 0.7519], ["O", "8c", 0.2387, 0.038, 0.9855]], "relaxed_in": "r²SCAN", "starting_structure": "a calculated one from the Materials Project"}, "ground_state": {"method": "r²SCAN", "program": "our DFT code", "energy_above_hull_meV_per_atom": 0, "magnetic_order": "none"}, "notes_on_the_results": {"notes": ["VASP then ran HSE06 on three of the defect's structures and on the perfect cell, with the atoms held. Those are the states that were stable in r²SCAN or might become so, and the hybrid hasn't tested any other charge. The valence-band top is the perfect cell's highest level, moved by r²SCAN's step from its k-point to the true top, and the gap of 6.6 eV is HSE06's by our DFT code.", "As the Fermi level rises through the gap, the defect's charge goes from +1 to 0, then −1. (+1/0) lies 0.82 eV above the valence-band top and 5.81 eV below the conduction-band bottom. (0/−1) lies 1.26 eV above the valence-band top and 5.37 eV below the conduction-band bottom.", "Counting from the valence-band top, the study from r²SCAN's energies, in the same gap, has (0/−1) at 2.17 eV. That study's energy at a charge of 0 isn't plain r²SCAN's, whose self-interaction tends to spread a carrier. The trapped hole's energy is taken from its orbital, as calculated in the same structure without that carrier.", "At a charge of −1, it has 4 O at 1.90 to 1.94 Å, where Al had 4 O at 1.77 Å. At a charge of 0, with one unpaired electron and 74% of the atoms' spin on one O, it has 4 O at 1.88 to 2.02 Å, where Al had 4 O at 1.77 Å. At a charge of +1, it has 4 O at 1.86 to 1.93 Å, where Al had 4 O at 1.77 Å, and lies 0.3 Å off the site, and one O atom has moved 1.1 Å off its site, and two O have formed a bond of 1.54 Å.", "With self-interaction taken out, the study in r²SCAN traps a hole 2.17 eV from the valence-band top, at a charge of 0. Methods can differ by half an eV or more on such a carrier, even on one structure.", "No starting structure put a second hole into the first one's distortion, so a state with two may lie lower than any here, which would deepen its level or add one.", "In the study in r²SCAN, the last hole at a charge of +1 is bound hardly more deeply, if at all, than one that traps itself in the perfect crystal, which gains 0.85 eV with its self-interaction avoided. So it may belong or pass to the host, and that charge may not be stable. HSE06 often makes so wide a gap too narrow, by a few tenths of an eV or, in the widest, by over 2 eV, so levels may lie further from one edge or both than is given, and one just inside the true gap may be missed."]}, "run_times": {"this_property": ["Our DFT code, r²SCAN single point (80 atoms, 3×3×3 k-mesh): 9 s on 16 vCPUs (AMD EPYC).", "Our DFT code, HSE06 single point (80 atoms, 8 k-points): 1.8 min on 32 vCPUs (AMD EPYC).", "Our DFT code, r²SCAN single point with band energies (80 atoms, 36 k-points, bands at 4 k-points): 13 s on 16 vCPUs (AMD EPYC).", "Our DFT code, r²SCAN DFPT Γ-point phonons, permittivity and Born charges with their ground state (80 atoms, 3×3×3 k-mesh, further k-points of its own for the field's response): 3.8 min on 16 vCPUs (AMD EPYC).", "pydefect, finite-size charge corrections, 30 runs: 2 to 5 s each on 4 vCPUs, summing to 71 s.", "Its runs, timed or not, include those on the perfect crystal, and the semilocal search for the defect's structures."]}}